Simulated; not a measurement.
{"title": "On fluorinated α-Al₂O₃(0001), with 15.3 F per nm², CCl₄ hands one Cl to one Al atom, and leaves with one of the surface's halogen atoms", "sort": "barrier of a ligand exchange", "process": "A model of a step in thermal atomic layer etching. Materials and reagents are varied systematically, so this pair needn't be a known or workable etch.", "equation": "F* + CCl₄ → Cl* + CFCl₃", "notation": "A star marks what is bound to the surface. Each gas is the one written molecule, though some would condense or form dimers, as those of Al and Ga do strongly.", "surface": "fluorinated α-Al₂O₃(0001), with 15.3 F per nm². The reacting atom is one of the top Al atoms, chosen for its bonds to F. It starts with 3 O and 3 F as neighbours, of which no F is terminal. Only paths that hand the ligand to that atom were searched.", "series": [{"series": "On fluorides and fluorinated surfaces, CCl₄ hands one Cl to a metal atom, and leaves with one of the surface's halogen atoms", "what_changes": "the surface", "here": "fluorinated α-Al₂O₃(0001), with 15.3 F per nm²"}, {"series": "On surfaces of Al₂O₃ that end in a halide, CCl₄ hands one Cl to a metal atom, and leaves with one of the surface's halogen atoms", "what_changes": "the face or the site", "here": "fluorinated α-Al₂O₃(0001), with 15.3 F per nm²"}, {"series": "On fluorinated α-Al₂O₃(0001), with 15.3 F per nm², a reagent hands one Cl to one Al atom, and leaves with one of the surface's halogen atoms", "what_changes": "the reagent", "here": "CCl₄"}, {"series": "On fluorinated α-Al₂O₃(0001), with 15.3 F per nm², MCl₄ hands one Cl to one Al atom, and leaves with one of the surface's halogen atoms", "what_changes": "the central atom M", "here": "C"}], "method": {"slab": "The slab was cut from the bulk crystal, with 4 Al–O₃–Al layers, of which the lowest is held. Each outer Al and its three O were replaced by three F. Its back has the same ending, which is held too. For this record DFT relaxed all but the 28 held atoms of the slab's 126 (Al₄₂O₄₂F₄₂), in a periodic cell of 12.58 by 12.58 Å at 120° (1.37 nm²) that is 25 Å high.", "dft": "Plane-wave PAW DFT, with a cutoff of 570 eV (around which the plane waves fade out), the Γ point alone, Gaussian smearing of 0.02 eV and a dipole correction. Each gas is one molecule in a box, at the same cutoff. Structures were converged on r²SCAN+rVV10's own forces, to 0.03 eV/Å unless a doubt says otherwise, by our optimiser, in which a learned potential only chooses the next point. Each energy is then a single point with a search for lower electronic states, magnetic ones included. The values in HSE06-D3(BJ), rev-vdW-DF2 and RPBE are such single points on r²SCAN+rVV10's structures, and not those methods' own minima or saddles. RPBE has no dispersion term, so can put a state that dispersion binds, as it does a large adsorbed molecule, far too high.", "search": "Paths were searched with the potential PET-MAD (PET-MAD-S 1.6, learned from r²SCAN without spin), with D3(BJ) added. From 64 choices of reacting atoms it relaxed 198 poses with the bonds half made, tried to climb from 34 of them to saddles, and drove the bonds from 20 other starts, and found 20 paths, repeats included. The choices were of these sorts: C goes to a bridging F of the same Al atom; C goes to a bridging F that isn't bonded to that Al atom. 3 of the lowest paths were then tried in DFT. The record gives one that runs downhill from the gas if there is one, and otherwise the lowest, preferring those without side reactions. Each saddle has a negative curvature in DFT, and was followed down on both sides. A lower path, or another reaction altogether, may exist. Any barrier between the gas and the path's start wasn't searched for in DFT. Where a path's products lie above its saddle, it was ranked mostly by their energy in the potential. The potential also searched for deeper bound states, from about 30 starts in which the ligand had already passed. By the potential, none was deep enough for its rise to the products to exceed the path's largest.", "zero_point_terms": "They are harmonic, from the vibrations of 13 atoms at and around the reacting bonds, with all the others held.", "warnings": "The optimiser's points go through the program's interface for dynamics, which can warn of a trajectory's energy whenever the search jumps to an unrelated structure. A real change of electronic state at a given structure shows against its single point, and is then listed as a doubt."}, "known_errors": ["This sort missed our check against the temperatures at which chlorosilanes begin to exchange Cl for F on fluoride powders, which tests only an order. Over 14 cases, the path's highest point over the free reagent in r²SCAN+rVV10 put 16 of 22 like pairs (73%) in the measured order, where the mark was 75% and chance gives 50%. No other reagent or sort of surface was tested. Si(CH₃)₄, which doesn't react, lay above SiCl₄ on 5 of the 5 fluorides that have both values, where the mark was 5 of 6. No single step's measured barrier was found.", "A search with twice the effort and another seed led DFT to a highest saddle or a product over 0.1 eV lower in 8 of 28 repeated cases (by up to 1.19 eV), and to another sort of outcome in 3. On bare oxides alone, it found a lower one in 4 of 7. A finer k-mesh changed 14 cases' energies by 0.003 eV on average (0.4% of their mean size), and by at most 0.01.", "Molecules and crystals passed our check of the changes between like cases, against measured or tabulated enthalpies, which include the vibrations that these energies lack. r²SCAN+rVV10's mean errors, with their shares of the enthalpies' mean size, were 0.17 eV (5%) for 19 sublimations of halides, 0.10 eV (9%) for 13 gaseous dimers and adducts, 0.31 eV (33%) for 9 gas reactions that each exchange two to four F for Cl (half of it from InF₃ alone) and 0.33 eV (35%) for 4 reactions that form gaseous acetylacetonates. In the first two groups its values mostly lie above the enthalpies. On r²SCAN+rVV10's structures the four shares were 4, 8, 50 and 52% in HSE06-D3(BJ); 11, 10, 39 and 46% in rev-vdW-DF2; 43, 42, 41 and 53% in RPBE; 4, 5, 35 and 24% in ωB97M-V.", "Energies are electronic ones, extrapolated to no smearing, with no zero-point, thermal or entropy terms and no spin–orbit coupling. They hold for this slab and coverage, and the slab's size wasn't varied for this case."], "doubts": ["Its metal atoms are sixfold, under a closed layer of bridging F, so it's probably far less reactive than a rough fluorinated surface.", "Some of these results are doubtful; see the notes after them."], "reacting_bonds": {"site_and_mechanism": "C goes to a bridging F of the same Al atom", "bonds_to_form": ["Cl131–Al104", "C127–F116"], "bonds_to_break": ["C127–Cl131"], "bonds_free_to_break_or_stay": ["F116–Al104"]}, "outcome": "Two saddles were found on the path. The step's largest rise is from the path's start to the products apart. The path goes by way of an ion pair: in intermediate 1, CCl₃ is held as a cation, with a Bader charge of +0.9.", "values": [{"quantity": "barrier", "definition": "The energy of saddle 2 less that of the path's start. It's the path's largest rise from a minimum to a later saddle.", "eV": {"r²SCAN+rVV10": 2.79, "HSE06-D3(BJ)": 2.99, "rev-vdW-DF2": 2.51, "RPBE": 2.27}, "agreement": "The slab's 3 methods with dispersion span 0.48 eV, or 17% of r²SCAN+rVV10's value.", "zero_point_term_to_add_eV": {"r²SCAN+rVV10": -0.02}}, {"quantity": "saddle's energy from the gas", "definition": "The energy of saddle 2 less that of the reactants apart. It's negative where the saddle lies below the gas's level.", "eV": {"r²SCAN+rVV10": 2.49, "HSE06-D3(BJ)": 2.61, "rev-vdW-DF2": 2.26, "RPBE": 2.45}, "agreement": "The slab's 3 methods with dispersion agree on the sign, and span 0.35 eV, or 14% of r²SCAN+rVV10's value. RPBE, without dispersion, has the same sign as r²SCAN+rVV10.", "zero_point_term_to_add_eV": {"r²SCAN+rVV10": -0.01}}, {"quantity": "reverse barrier", "definition": "The energy of saddle 1 less that of intermediate 1. It's the largest such rise on the way back from the path's end. Each method takes its own largest such value, among the sound states that it calculated, so in HSE06-D3(BJ) and RPBE it's from the path's end to saddle 2.", "eV": {"r²SCAN+rVV10": 0.37, "HSE06-D3(BJ)": 0.47, "rev-vdW-DF2": 0.38, "RPBE": 0.44}, "agreement": "The slab's 3 methods with dispersion span 0.10 eV, or 27% of r²SCAN+rVV10's value.", "zero_point_term_to_add_eV": {"r²SCAN+rVV10": -0.03}}, {"quantity": "largest rise", "definition": "Each method's own largest rise from one state to a later one, between the reactants and the products, among the states that it calculated. In r²SCAN+rVV10 it's from the path's start to the products apart.", "eV": {"r²SCAN+rVV10": 2.9, "HSE06-D3(BJ)": 2.99, "rev-vdW-DF2": 2.58, "RPBE": 2.45}, "agreement": "The slab's 3 methods with dispersion span 0.41 eV, or 14% of r²SCAN+rVV10's value.", "zero_point_term_to_add_eV": {"r²SCAN+rVV10": -0.01}}, {"quantity": "adsorption energy", "definition": "The energy of the path's start less that of the reactants apart. It's negative where the gas binds, before it reacts. Only places near the reacting sites were searched.", "eV": {"r²SCAN+rVV10": -0.3, "HSE06-D3(BJ)": -0.38, "rev-vdW-DF2": -0.25, "RPBE": 0.18}, "agreement": "The slab's 3 methods with dispersion agree on the sign, and span 0.13 eV, or 43% of r²SCAN+rVV10's value. RPBE, without dispersion, has the opposite sign to r²SCAN+rVV10.", "zero_point_term_to_add_eV": {"r²SCAN+rVV10": 0.01}}, {"quantity": "reaction energy", "definition": "The energy of the products apart less that of the reactants apart. It's negative where the step releases energy. The surface after was relaxed from this path's end, and may not be in its lowest form.", "eV": {"r²SCAN+rVV10": 2.6, "HSE06-D3(BJ)": 2.52, "rev-vdW-DF2": 2.33, "RPBE": 1.74}, "agreement": "The slab's 3 methods with dispersion agree on the sign, and span 0.27 eV, or 10% of r²SCAN+rVV10's value. RPBE, without dispersion, has the same sign as r²SCAN+rVV10.", "zero_point_term_to_add_eV": {"r²SCAN+rVV10": 0.0}}, {"quantity": "reaction energy before anything leaves", "definition": "The energy of the path's end less that of the reactants apart.", "eV": {"r²SCAN+rVV10": 2.24, "HSE06-D3(BJ)": 2.14, "rev-vdW-DF2": 2.05, "RPBE": 2.01}, "agreement": "The slab's 3 methods with dispersion agree on the sign, and span 0.19 eV, or 8% of r²SCAN+rVV10's value. RPBE, without dispersion, has the same sign as r²SCAN+rVV10.", "zero_point_term_to_add_eV": {"r²SCAN+rVV10": 0.01}}, {"quantity": "desorption energy of what leaves", "definition": "The energy of the products apart less that of the path's end. It includes the surface's relaxation afterwards, and no barrier to it was searched for.", "eV": {"r²SCAN+rVV10": 0.36, "HSE06-D3(BJ)": 0.38, "rev-vdW-DF2": 0.28, "RPBE": -0.27}, "agreement": "The slab's 3 methods with dispersion agree on the sign, and span 0.10 eV, or 28% of r²SCAN+rVV10's value. RPBE, without dispersion, has the opposite sign to r²SCAN+rVV10.", "zero_point_term_to_add_eV": {"r²SCAN+rVV10": -0.01}}, {"quantity": "reaction energy once the surface has settled", "definition": "The same equation's energy, with the surface after in the lowest form that a separate search found for the ligand on that atom. It was relaxed by DFT, at a cutoff of 570 eV throughout, and no path to it was calculated. This record's doubts don't cover that form.", "eV": {"r²SCAN+rVV10": 0.89, "rev-vdW-DF2": 0.94, "RPBE": 1.08, "HSE06-D3(BJ)": 0.77, "ωB97M-V": 0.85}, "agreement": "The slab's 4 methods with dispersion agree on the sign, and span 0.17 eV, or 19% of r²SCAN+rVV10's value. RPBE, without dispersion, has the same sign as r²SCAN+rVV10."}], "rate_constants": {"about": "log₁₀ of rates in s⁻¹ over one saddle at one site, by harmonic transition-state theory. Each takes its method's energies, and r²SCAN+rVV10's quantum vibrations of the atoms that the zero-point terms cover, with those under 50 cm⁻¹ raised to that. The spread is that of the methods with dispersion. It isn't the whole error, since tunnelling, other paths, anharmonic motion and the other atoms' entropy are left out. None is given where a barrier is too low for the theory, or from a molecule that the method binds by under 3kT. They haven't been checked against measurements, and aren't rates of growth or etching.", "tables": [{"of": "From the gas over saddle 2. It's for a free site and an ideal gas at 1 Torr, and holds while adsorbed molecules mostly desorb again. None is given where they would mostly fill the site. The products lie above this saddle, so the whole step can be far slower.", "rates": [{"celsius": 150, "log10_per_second": {"r²SCAN+rVV10": -27.5, "HSE06-D3(BJ)": -28.9, "rev-vdW-DF2": -24.8, "RPBE": -27.0}, "spread_in_decades": 4.1}, {"celsius": 250, "log10_per_second": {"r²SCAN+rVV10": -21.6, "HSE06-D3(BJ)": -22.7, "rev-vdW-DF2": -19.4, "RPBE": -21.2}, "spread_in_decades": 3.3}, {"celsius": 350, "log10_per_second": {"r²SCAN+rVV10": -17.6, "HSE06-D3(BJ)": -18.6, "rev-vdW-DF2": -15.7, "RPBE": -17.3}, "spread_in_decades": 2.9}]}, {"of": "From the path's start over saddle 2. The molecule can desorb instead, so this doesn't rank gases by how readily they react. The products lie above this saddle, so the whole step can be far slower.", "rates": [{"celsius": 150, "log10_per_second": {"r²SCAN+rVV10": -19.8, "HSE06-D3(BJ)": -22.1, "rev-vdW-DF2": -16.5, "RPBE": null}, "spread_in_decades": 5.6}, {"celsius": 250, "log10_per_second": {"r²SCAN+rVV10": -13.4, "HSE06-D3(BJ)": -15.3, "rev-vdW-DF2": -10.7, "RPBE": null}, "spread_in_decades": 4.6}, {"celsius": 350, "log10_per_second": {"r²SCAN+rVV10": -9.1, "HSE06-D3(BJ)": -10.7, "rev-vdW-DF2": -6.8, "RPBE": null}, "spread_in_decades": 3.9}]}, {"of": "Backwards from intermediate 1 over saddle 1. The molecule can desorb instead, so this doesn't rank gases by how readily they react. In HSE06-D3(BJ) another of the path's rises is larger, so there the step can be slower than this.", "rates": [{"celsius": 150, "log10_per_second": {"r²SCAN+rVV10": 8.2, "HSE06-D3(BJ)": 7.7, "rev-vdW-DF2": 8.1, "RPBE": null}, "spread_in_decades": 0.5}, {"celsius": 250, "log10_per_second": {"r²SCAN+rVV10": 9.0, "HSE06-D3(BJ)": 8.6, "rev-vdW-DF2": 8.9, "RPBE": null}, "spread_in_decades": 0.4}, {"celsius": 350, "log10_per_second": {"r²SCAN+rVV10": 9.6, "HSE06-D3(BJ)": 9.2, "rev-vdW-DF2": 9.5, "RPBE": null}, "spread_in_decades": 0.4}]}]}, "notes": ["Where two minima follow each other on the path, the saddle between them wasn't located. They can differ in conformation or in bonding."], "states": {"about": "All of these are r²SCAN+rVV10's, unless a key names another method. An atom's number is its place in the cell, and a bonded neighbour is any atom within about 1.3 times the sum of the covalent radii, which at a saddle can be a mere contact. Energies count from the surface before the step, with any arriving gas far away. An imaginary wavenumber is from DFT's curvature along a direction that the optimiser's model gave, so its size is a lower limit. A slab's gap and edges are those of the whole thin slab at its k-points, surface states and underside included, so they aren't the material's own. Where a molecule has no bound empty level, its LUMO is a state of its box. The dipole is the whole cell's, and is positive where its positive end is on top.", "in_order": [{"state": "the surface before the step", "is": "a minimum", "lengths_Å": {"F116–Al104": 1.76}, "bonded_neighbours_Å": {"Al104": "F113 1.76, F116 1.76, F120 1.76, O79 1.92, O74 1.92, O73 1.92", "F116": "Al104 1.76, Al96 1.84"}, "bader_charges_e": {"Al104": 2.62, "F116": -0.89}, "gap_eV": {"r²SCAN+rVV10": 7.71, "HSE06-D3(BJ)": 8.7}, "band_edges_from_the_vacuum_eV": {"r²SCAN+rVV10": {"highest_filled": -9.32, "lowest_empty": -1.61}, "HSE06-D3(BJ)": {"highest_filled": -10.19, "lowest_empty": -1.5}}, "dipole_e_Å": -0.04}, {"state": "the arriving gas", "is": "a molecule of CCl₄", "lengths_Å": {"C127–Cl131": 1.77}, "bonded_neighbours_Å": {"C127": "Cl131 1.77, Cl130 1.77, Cl129 1.77, Cl128 1.77", "Cl131": "C127 1.77"}, "bader_charges_e": {"C127": 0.54, "Cl131": -0.13}, "homo_lumo_gap_eV": {"r²SCAN+rVV10": 5.31, "HSE06-D3(BJ)": 6.55}}, {"state": "the path's start", "is": "a minimum", "energy_eV": -0.3, "lengths_Å": {"Cl131–Al104": 3.82, "C127–F116": 3.57, "C127–Cl131": 1.77, "F116–Al104": 1.76}, "bonded_neighbours_Å": {"Al104": "F116 1.76, F120 1.76, F113 1.76, O79 1.92, O74 1.92, O73 1.92", "F116": "Al104 1.76, Al96 1.84", "C127": "Cl128 1.77, Cl129 1.77, Cl130 1.77, Cl131 1.77", "Cl131": "C127 1.77"}, "bader_charges_e": {"Al104": 2.62, "F116": -0.89, "C127": 0.54, "Cl131": -0.13, "sum over the atoms from the gas": 0.02}, "gap_eV": {"r²SCAN+rVV10": 5.26, "HSE06-D3(BJ)": 6.52}, "dipole_e_Å": -0.04}, {"state": "saddle 1", "is": "a saddle", "energy_eV": 1.93, "lengths_Å": {"Cl131–Al104": 2.23, "C127–F116": 3.37, "C127–Cl131": 2.54, "F116–Al104": 1.69}, "angles_deg": {"C127–Cl131–Al104": 110, "F116–Al104–Cl131": 97, "Cl131–C127–F116": 58, "Al104–F116–C127": 95}, "imaginary_wavenumber_per_cm": 92, "bonded_neighbours_Å": {"Al104": "F113 1.68, F120 1.68, F116 1.69, Cl131 2.23", "F116": "Al104 1.69, Al96 1.93", "C127": "Cl128 1.66, Cl129 1.66, Cl130 1.69", "Cl131": "Al104 2.23"}, "bader_charges_e": {"Al104": 2.61, "F116": -0.9, "C127": 0.51, "Cl131": -0.63}, "gap_eV": {"r²SCAN+rVV10": 1.1, "HSE06-D3(BJ)": 2.28}, "dipole_e_Å": 1.82, "other_bonds_since_the_reactants": "O73–Al104, O74–Al104 and O79–Al104 parted"}, {"state": "intermediate 1", "is": "a minimum", "energy_eV": 1.55, "lengths_Å": {"Cl131–Al104": 2.1, "C127–F116": 3.72, "C127–Cl131": 4.21, "F116–Al104": 1.71}, "bonded_neighbours_Å": {"Al104": "F120 1.69, F113 1.69, F116 1.71, Cl131 2.10", "F116": "Al104 1.71, Al96 1.93", "C127": "Cl129 1.64, Cl130 1.64, Cl128 1.65", "Cl131": "Al104 2.10"}, "bader_charges_e": {"Al104": 2.6, "F116": -0.9, "C127": 0.53, "Cl131": -0.83}, "gap_eV": {"r²SCAN+rVV10": 0.53, "HSE06-D3(BJ)": 1.75}, "dipole_e_Å": 1.75, "other_bonds_since_the_reactants": "O73–Al104, O74–Al104 and O79–Al104 parted"}, {"state": "intermediate 2", "is": "a minimum", "energy_eV": 1.77, "lengths_Å": {"Cl131–Al104": 2.13, "C127–F116": 4.31, "C127–Cl131": 3.18, "F116–Al104": 1.69}, "other_bonds_since_the_reactants": "O73–Al104, O74–Al104 and O79–Al104 parted"}, {"state": "saddle 2", "is": "a saddle", "energy_eV": 2.49, "lengths_Å": {"Cl131–Al104": 2.1, "C127–F116": 1.87, "C127–Cl131": 3.7, "F116–Al104": 1.8}, "angles_deg": {"C127–Cl131–Al104": 63, "F116–Al104–Cl131": 99, "Cl131–C127–F116": 53, "Al104–F116–C127": 131}, "imaginary_wavenumber_per_cm": 137, "bonded_neighbours_Å": {"Al104": "F120 1.70, F113 1.72, F116 1.80, F110 2.14, Cl131 2.10", "F116": "Al104 1.80", "C127": "Cl129 1.67, Cl128 1.68, Cl130 1.69", "Cl131": "Al104 2.10"}, "bader_charges_e": {"Al104": 2.6, "F116": -0.72, "C127": 0.62, "Cl131": -0.81}, "gap_eV": {"r²SCAN+rVV10": 2.19, "HSE06-D3(BJ)": 3.47}, "dipole_e_Å": 1.38, "other_bonds_since_the_reactants": "Al104–F110 formed, and O73–Al104, O74–Al104, O79–Al104 and Al96–F116 parted"}, {"state": "the path's end", "is": "a minimum", "energy_eV": 2.24, "lengths_Å": {"Cl131–Al104": 2.05, "C127–F116": 1.36, "C127–Cl131": 3.98, "F116–Al104": 3.37}, "bonded_neighbours_Å": {"Al104": "F120 1.68, F113 1.71, F110 1.78, Cl131 2.05", "F116": "C127 1.36", "C127": "F116 1.36, Cl129 1.76, Cl128 1.76, Cl130 1.77", "Cl131": "Al104 2.05"}, "bader_charges_e": {"Al104": 2.59, "F116": -0.65, "C127": 1.04, "Cl131": -0.8}, "gap_eV": {"r²SCAN+rVV10": 5.57, "HSE06-D3(BJ)": 6.89}, "dipole_e_Å": 0.49, "other_bonds_since_the_reactants": "Al104–F110 formed, and O73–Al104, O74–Al104, O79–Al104, Al95–F110 and Al96–F116 parted"}, {"state": "the surface after the step", "is": "a minimum", "lengths_Å": {"Cl131–Al104": 2.05}, "bonded_neighbours_Å": {"Al104": "F120 1.69, F113 1.71, F110 1.78, Cl131 2.05", "Cl131": "Al104 2.05"}, "bader_charges_e": {"Al104": 2.59, "Cl131": -0.8}, "gap_eV": {"r²SCAN+rVV10": 6.49, "HSE06-D3(BJ)": 7.53}, "band_edges_from_the_vacuum_eV": {"r²SCAN+rVV10": {"highest_filled": -8.24, "lowest_empty": -1.74}, "HSE06-D3(BJ)": {"highest_filled": -9.15, "lowest_empty": -1.62}}, "dipole_e_Å": 0.34, "other_bonds_since_the_reactants": "Al104–F110 formed, and O73–Al104, O74–Al104, O79–Al104 and Al95–F110 parted"}, {"state": "the leaving gas", "is": "a molecule of CCl₃F", "lengths_Å": {"C127–F116": 1.34}, "bonded_neighbours_Å": {"F116": "C127 1.34", "C127": "F116 1.34, Cl130 1.77, Cl129 1.77, Cl128 1.77"}, "bader_charges_e": {"F116": -0.65, "C127": 1.07}, "homo_lumo_gap_eV": {"r²SCAN+rVV10": 5.68, "HSE06-D3(BJ)": 6.89}}]}, "structures": {"about": "Positions in Å of the reacting groups and the atoms that hold them, with the vacuum along +z. The minima and saddles are r²SCAN+rVV10's. The slab is periodic in its plane, so two bonded atoms may be printed a cell apart.", "the path's start": "O73 1.11 0.96 10.24; O74 0.28 -1.44 10.24; O79 -1.39 0.48 10.24; Al96 -0.90 -2.59 11.16; Al104 0.00 0.00 11.48; F110 2.57 1.96 12.31; F113 1.52 -0.31 12.31; F116 -1.03 -1.16 12.31; F120 -0.48 1.48 12.30; C127 -1.21 -1.02 15.87; Cl128 -2.78 -0.68 15.12; Cl129 -0.69 -2.66 15.42; Cl130 -1.35 -0.91 17.63; Cl131 -0.02 0.16 15.30", "saddle 1": "O73 1.16 1.00 10.23; O74 0.29 -1.50 10.23; O79 -1.44 0.50 10.23; Al96 -0.88 -2.57 11.05; Al104 0.01 0.01 12.63; F110 2.56 1.93 12.31; F113 1.62 -0.41 12.38; F116 -1.15 -1.20 12.38; F120 -0.45 1.61 12.38; C127 -1.56 -1.87 15.66; Cl128 -2.95 -1.41 14.88; Cl129 -0.72 -3.19 15.10; Cl130 -1.39 -1.46 17.29; Cl131 -0.01 -0.02 14.86", "saddle 2": "O73 1.18 1.02 10.17; O74 0.29 -1.51 10.21; O79 -1.45 0.50 10.23; Al96 -0.84 -2.60 10.97; Al104 0.84 0.97 13.39; F110 2.42 1.94 12.32; F113 1.54 -0.28 12.44; F116 -0.36 -0.15 14.14; F120 -0.34 1.71 12.40; C127 -1.70 0.17 15.40; Cl128 -1.96 1.83 15.24; Cl129 -2.85 -0.84 14.75; Cl130 -0.87 -0.35 16.77; Cl131 1.57 1.88 15.13", "the path's end": "O73 1.18 1.04 10.20; O74 0.29 -1.50 10.21; O79 -1.45 0.51 10.22; Al96 -0.84 -2.59 10.97; Al104 1.05 1.26 13.24; F110 2.42 2.09 12.46; F113 1.53 -0.18 12.46; F116 -1.47 -0.90 13.82; F120 -0.41 1.62 12.47; C127 -1.69 -1.24 15.12; Cl128 -2.17 0.23 15.97; Cl129 -2.97 -2.44 15.19; Cl130 -0.18 -1.89 15.76; Cl131 1.16 1.54 15.27"}, "notes_on_the_results": {"doubts": ["By the surface after the step, Al104 has lost 3 further bonds and risen 1.8 Å. So this path also pulls that atom from its site, and says little about the step at a more open one.", "In intermediate 2 the gap has closed, or nearly, so electrons have probably moved in a way that this functional and cell describe poorly.", "DFT also converged a saddle 0.62 eV lower, on a proposed path that it didn't follow. That may belong to only a part of the step or lead to a poorer product, or the barrier may be that much lower.", "This path leaves the surface 1.71 eV above its lowest form, so its reaction energy, and any rise to its products, overstate what the exchange has to cost."]}, "run_times": ["search for a molecule's low forms with the learned potential OrbMol-v2, 2 runs (5 atoms): 11 to 14 s each on 8 vCPUs (AMD EPYC, Intel Xeon).", "search for the step's paths with the learned potential PET-MAD and D3(BJ) (131 atoms): 3,942 s on 16 vCPUs (Intel Xeon).", "r²SCAN+rVV10 relaxation, with the learned potential PET-MAD choosing the steps, 6 runs (126 to 131 atoms): 31 to 141 s each on 16 vCPUs (AMD EPYC, Intel Xeon).", "r²SCAN+rVV10 single point, with a search for lower electronic states, 12 runs (126 to 131 atoms): 44 to 180 s each on 16 vCPUs (AMD EPYC, Intel Xeon).", "r²SCAN+rVV10 relaxation of a molecule in the DFT code, with the learned potential PET-MAD choosing the steps, 3 runs (5 atoms): 18 to 25 s each on 8 vCPUs (AMD EPYC, Intel Xeon).", "r²SCAN+rVV10 single point of a molecule in the DFT code, with a search for lower electronic states, 5 runs (5 atoms): 24 to 69 s each on 8 vCPUs (AMD EPYC, Intel Xeon).", "r²SCAN+rVV10 search for saddles and their ends in the DFT code, with the learned potential PET-MAD choosing the steps (131 atoms): 3,563 s on 16 vCPUs (Intel Xeon).", "rev-vdW-DF2 single point of a molecule in the DFT code, with a search for lower electronic states, 4 runs (5 atoms): 20 to 23 s each on 8 vCPUs (AMD EPYC).", "RPBE single point of a molecule in the DFT code, with a search for lower electronic states, 4 runs (5 atoms): 8 to 11 s each on 8 vCPUs (AMD EPYC).", "HSE06-D3(BJ) single point of a molecule in the DFT code, with a search for lower electronic states, 4 runs (5 atoms): 16 to 28 s each on 8 vCPUs (AMD EPYC).", "rev-vdW-DF2 single point, with a search for lower electronic states, 3 runs (126 to 131 atoms): 33 to 135 s each on 16 vCPUs (AMD EPYC, Intel Xeon).", "RPBE single point, with a search for lower electronic states, 3 runs (126 to 131 atoms): 21 to 30 s each on 16 vCPUs (AMD EPYC).", "HSE06-D3(BJ) single point, with a search for lower electronic states, 2 runs (126 atoms): 12 to 15 s each on one H200.", "rev-vdW-DF2 single points on 5 structures in the DFT code, with a search for lower electronic states (131 atoms): 320 s on 16 vCPUs (AMD EPYC).", "RPBE single points on 5 structures in the DFT code, with a search for lower electronic states (131 atoms): 196 s on 16 vCPUs (Intel Xeon).", "HSE06-D3(BJ) single points on 5 structures in the DFT code, with a search for lower electronic states (131 atoms): 1,293 s on 16 vCPUs (AMD EPYC).", "r²SCAN+rVV10 force constants by finite differences in the DFT code, 7 runs (126 to 131 atoms): 651 to 1,518 s each on 16 vCPUs (AMD EPYC, Intel Xeon).", "r²SCAN+rVV10 force constants by finite differences in the DFT code, 2 runs (5 atoms): 84 to 92 s each on 8 vCPUs (AMD EPYC).", "HSE06-D3(BJ) single point, with a search for lower electronic states (131 atoms): 322 s on 16 vCPUs (Intel Xeon).", "search for bound states with the learned potential PET-MAD and D3(BJ) (131 atoms): 284 s on 16 vCPUs (AMD EPYC).", "ωB97M-V single point, with a search for lower electronic states, 2 runs (126 atoms): 25 to 28 s each on one H200.", "search for low forms with the learned potential PET-MAD and D3(BJ) (126 atoms): 1,350 s on 16 vCPUs (AMD EPYC).", "r²SCAN+rVV10 relaxation of a molecule in the DFT code, with the learned potential OrbMol-v2 choosing the steps, 2 runs (5 atoms): 18 to 26 s each on 16 vCPUs (AMD EPYC).", "ωB97M-V single point of a molecule in the DFT code, with a search for lower electronic states, 2 runs (5 atoms): 104 to 234 s each on 8 vCPUs (AMD EPYC, Intel Xeon)."]}